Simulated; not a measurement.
{"fragment": "Al(N(CH3)2)(Me-amd)", "formula": "AlC6H15N3", "abbreviations": {"Me-amd": "N,N'-dimethylacetamidinate, C4H9N2"}, "face": "CoAl(110)", "about": "Part of a network of reactions for the thermal atomic layer deposition of CoAl on itself. The slab was cut from the crystal at rev-vdW-DF2's lattice (a = 2.839 Å), and is 6.2 Å thick, with its lowest 50% of atoms held and Al and Co outermost. It's the face that NiAl and RhAl have lowest in rev-vdW-DF2, and its surface energy is 5% above that of CoAl's own lowest, (210), at the middle of the film's range of chemical potentials. In rev-vdW-DF2's tests of this slab with Cl, CO and an adatom, a finer k-mesh than the energies' moved an energy of adsorption by up to 0.02 eV (0.8%), a wider cell (where the site was the same) by 0.006 eV (0.3%), and more held layers by 0.04 eV (1.9%), where the percentages are of those energies' mean size. The clean slab has no moment in rev-vdW-DF2, but r²SCAN+rVV10 has a magnetic state that is 41 meV an atom lower, which isn't used.", "method": "Plane-wave PAW DFT. rev-vdW-DF2 made the structures and vibrations, from starts that learned potentials proposed, and r²SCAN+rVV10, optB88-vdW and RPBE are single points on those structures. optB88-vdW is close kin to rev-vdW-DF2, so their agreement shows little, and RPBE has no dispersion, so it binds large fragments too weakly. A star marks what is adsorbed. Each fragment is alone in its cell on a clean face, where a film that grows is crowded and rough. Energies are electronic, with no zero-point energy unless they say so. The slab is Al56Co56, with its lowest 56 atoms held, in a cell of 1.60 nm² by 25 Å, with a dipole correction. Its k-mesh is 2×2 shifted for structures and 2×2 shifted for energies, which are extrapolated from a Gaussian smearing of 0.2 eV. Each energy had a search for lower electronic states. rev-vdW-DF2's also tested for a magnet, and the other methods have spin only where it found one. Free molecules and solids were relaxed in rev-vdW-DF2 too, in cells and meshes of their own, and each method has one cutoff for them and the slab. Atoms count as bonded within 1.22 times the sum of their covalent radii plus 0.1 Å, and hollows of different stacking aren't told apart. Wavenumbers are with the slab held still, so by the reduced mass the stretch of a bond to one of its atoms is too low, by up to about half where that atom is much the lighter.", "search": "The learned potential PET-MAD relaxed 112 starts, which were made by docking it at random sites. It then tried 96 changes to the lowest. Another learned potential relaxed 144 more starts. DFT relaxed 4 of the proposed structures.", "known_errors": ["Against 9 binding energies of H, O and small molecules on Ru, Rh and Ir, derived from measurements, the mean absolute error was 0.33 eV (29% of the mean size) in rev-vdW-DF2, 0.49 (43%) in r²SCAN+rVV10, 0.33 (29%) in optB88-vdW and 0.29 (25%) in RPBE. In rev-vdW-DF2, all of them were too strong. RPBE's error is mostly that of NH₃ and two alkanes, which it binds too weakly or not at all. In rev-vdW-DF2, 7 differences between them of over 0.2 eV (0.61 on average) were 25% off, and 100% had the right sign. So rev-vdW-DF2 missed our pass mark (0.2 eV and 25%, with differences under 50% off and 85% right in sign). Trends between faces are barely tested. No measured case had a halogen, a precursor or a large ligand, or was on Mo or a compound.", "In all 26 whole reactions that were checked against tabulated enthalpies (of metal halides, carbonyls and RuO₄), all four methods put the way from the gaseous precursor to the film too far uphill, by a mean 1.6 to 1.9 eV a molecule (47% to 57% of the mean size). Their spread doesn't show this error, and how it's shared among the steps is unknown.", "A random 75 early fragments were searched again, about three times as hard and from another seed. In rev-vdW-DF2 that found a state over 0.1 eV lower (3% of a mean formation energy) in 6 of them, by at most 0.8 eV. The larger ones among them had had about 50 to 65 starts on PET-MAD, where later ones have 112."], "first_starts_that_became_something_else_on_PET-MAD": {"Al(CH3CNCH3)(N(CH3)2)(CH3N)*": 1}, "formation_energy_eV": {"reaction": "Al(solid) + 6 CH4(g) + 3 NH3(g) → Al(N(CH3)2)(Me-amd)* + 9 H2(g)", "rev-vdW-DF2": 2.64, "r²SCAN+rVV10": 3.3, "optB88-vdW": 2.25, "RPBE": 5.45, "range": "3.20 eV, 94% of their mean size (1.05 eV without RPBE)", "signs": "agree"}, "in_rev-vdW-DF2": {"bonded": "Al to 2 Al and 1 Co; N to 1 Al", "bonds_to_the_slab_Å": {"Al1–Co(s)": [2.31], "Al1–Al(s)": [2.81, 3.04], "N6–Al(s)": [2.08]}, "own_bonds_Å": {"Al1–N6": 1.94, "C2–N6": 1.48, "N6–C7": 1.48, "Al1–N15": 1.95, "C11–N15": 1.45, "Al1–C16": 2.35, "N15–C16": 1.34, "C16–C17": 1.49, "Al1–N21": 1.94, "C16–N21": 1.34, "N21–C22": 1.45}, "bader_charge_e": 0.45, "bader_charges_e": {"Al1": 2.21, "C2": 0.29, "N6": -1.48, "C7": 0.3, "C11": 0.36, "N15": -1.36, "C16": 0.97, "C17": 0.01, "N21": -1.36, "C22": 0.36}, "work_function_eV": {"clean": 5.01, "with_it": 3.93}, "d_band_centre_of_the_bonded_atoms_when_clean_eV": -0.72, "largest_move_of_a_slab_atom_Å": 0.36, "wavenumbers_cm-1": "12 38 60 63 78 78 87 108 126 139 146 168 179 195 216 236 244 265 285 298 335 351 420 478 531 559 579 586 797 887 936 1007 1026 1062 1075 1085 1099 1103 1121 1136 1139 1207 1244 1345 1378 1382 1400 1409 1414 1416 1424 1430 1434 1435 1440 1442 1446 1449 1490 1508 2882 2887 2889 2899 2940 2941 2942 2947 2951 2958 2969 2971 3001 3012 3055", "poses_and_their_eV_above_it_on_the_structures_mesh": [["Al to 2 Al and 1 Co; N to 1 Al", 0.0], ["Al to 2 Al and 2 Co; N to 1 Co", 0.04]], "structure_Å": "Al1 0.00 0.00 2.05; C2 2.67 -0.11 3.09; H3 2.39 0.05 4.15; H4 3.66 -0.58 3.06; H5 2.75 0.88 2.60; N6 1.66 -0.94 2.41; C7 1.52 -2.22 3.13; H8 2.48 -2.78 3.13; H9 0.77 -2.86 2.65; H10 1.21 -2.05 4.18; C11 0.20 2.87 3.56; H12 1.17 3.06 3.08; H13 -0.51 3.62 3.18; H14 0.33 3.03 4.65; N15 -0.21 1.51 3.26; C16 -1.31 0.94 3.77; C17 -2.30 1.64 4.64; H18 -2.95 2.27 4.01; H19 -2.93 0.94 5.19; H20 -1.79 2.31 5.35; N21 -1.43 -0.31 3.32; C22 -2.58 -1.16 3.55; H23 -2.53 -1.66 4.54; H24 -3.54 -0.62 3.47; H25 -2.59 -1.95 2.78; Al(s) -0.41 2.18 -0.03; Al(s) 1.94 -1.12 0.36; Co(s) -0.38 -0.26 -0.21"}, "run_times": ["a search for a fragment's poses with the learned potential PET-MAD (137 atoms): 1,915 s on 16 vCPUs (Intel Xeon).", "relaxations with a learned potential, and not DFT (137 atoms): 44 s on one shared H100.", "rev-vdW-DF2 relaxation of a slab, 5 runs (112 to 137 atoms): 90 to 797 s each on 16 vCPUs (AMD EPYC, Intel Xeon).", "rev-vdW-DF2 single point on a slab, with a search for lower electronic states, 4 runs (112 to 137 atoms): 39 to 1,467 s each on 16 vCPUs (AMD EPYC).", "r²SCAN+rVV10 single point on a slab, with a search for lower electronic states, 2 runs (112 to 137 atoms): 171 to 229 s each on 16 vCPUs (AMD EPYC).", "optB88-vdW single point on a slab, with a search for lower electronic states, 2 runs (112 to 137 atoms): 59 to 63 s each on 16 vCPUs (AMD EPYC, Intel Xeon).", "RPBE single point on a slab, with a search for lower electronic states, 2 runs (112 to 137 atoms): 37 to 57 s each on 16 vCPUs (AMD EPYC).", "rev-vdW-DF2 force constants of an adsorbate by finite differences in the DFT code, 5 runs (137 atoms): 724 to 4,114 s each on 16 vCPUs (AMD EPYC, Intel Xeon)."]}